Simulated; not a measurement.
{"formula": "FePt2Cu", "space_group": "P4/mmm", "property": "optical response and colour of a metal", "method": {"name": "r²SCAN", "program": "dft", "known_error": "In our tests on 21 metals, its reflectance near 633 nm missed the measured one by 4 percentage points in the median, but by 19 to 28 in copper, TiN and AuAl₂, and in an earlier test by 38 in VN."}, "notes": ["The spectrum is that of independent particles, without local fields or spin–orbit coupling. The free electrons' damping isn't calculated, but taken as 0.1 eV. The transitions between bands are smeared by 0.1 eV, and their lifetimes, which would smooth peaks and dips, are left out.", "A reflectance is a flat surface's at normal incidence, and the colour is that of its mirror reflection in daylight. They and ε are means over polarisations. The film is free-standing and has that mean ε, and the sunlight is AM1.5G. The sphere is far smaller than the wavelength, and a value for a range is a mean over photon energy.", "r²SCAN puts the filled d bands of Cu too high, so any transitions from them begin too low, in a true metal by some tenths of an eV. These are the figures of the magnetic order that is given, and can change much with that order. The plasma energy and colour can be far off if the moments are false.", "The lowest plasmon is taken as the first energy at which ε₁ rises through zero with an ε₂ under 2, or under 5 if that zero is sharp.", "The remaining notes are on the crystal's structure and ground state.", "A crystal with this formula and space group has been made, but this one began from another, predicted structure, and needn't have the same arrangement of atoms.", "r²SCAN puts the magnetic metals Cr, Fe and Co too low in energy beside many of their compounds, so one that has been made can seem unstable, most of all where that element is among its competing phases.", "r²SCAN can give a metal moments that are too large, or that the real one lacks, and can choose the wrong order."], "caution": "The crystal's structure or ground state is in some doubt; see the notes after the results.", "values": {"unscreened_plasma_energy_of_free_electrons_eV": 6.68, "least_unscreened_plasma_energy_over_polarisations_eV": 5.77, "polarisation_of_plasmon_and_onset": "across c", "lowest_plasmon_eV": null, "interband_onset_eV": null, "reflectance_percent": {"450 nm": 64, "550 nm": 62, "633 nm": 64, "650 nm": 63}, "permittivity_at_633_nm": {"ε1": -7.2, "ε2": 28}, "interband_ε2": {"0.5 eV": 22, "0.75 eV": 34, "1 eV": 30, "1.25 eV": 29, "1.5 eV": 35, "2 eV": 26, "3 eV": 15, "5 eV": 5.9}, "plasmonic_quality_−ε1/ε2_at_633_nm": 0.26, "colour_CIELAB": {"L*": 83, "a*": 2, "b*": -1, "C*": 2}, "sunlight_absorbed_by_an_opaque_piece_percent": 33, "daylight_through_a_10_nm_film_percent": 17, "width_of_hyperbolic_range_eV": 0.0, "absorption_of_a_small_sphere_in_water_um2_per_um3": {"400 to 700 nm": 12, "700 to 1350 nm": 4.3}, "mean_interband_ε2_from_800_to_2500_nm": 31}, "structure": {"cell": {"a": 2.762, "c": 7.179}, "sites": [["Fe", "1a", 0, 0, 0], ["Pt", "2h", 0.5, 0.5, 0.2495], ["Cu", "1b", 0, 0, 0.5]], "relaxed_in": "r²SCAN", "starting_structure": "a calculated one from the Alexandria database"}, "ground_state": {"method": "r²SCAN", "program": "dft", "energy_above_hull_meV_per_atom": 39, "magnetic_order": "ferromagnetic"}, "notes_on_the_results": {"notes": ["The free electrons' plasma energy is 6.68 eV (7.1 across c and 5.8 along c). The plasmon is given for light polarised across c, where the crystal conducts best. That polarisation's ε₁ first rises through zero at 7.42 eV, but with an ε₂ of 3.7 that is too damped to count as a plasmon. With such a loss a zero counts only if its width is under a fifth of its energy, and this one's width is 4.05 eV. That polarisation has no plasmon up to 24 eV.", "Up to 8 eV, the mean ε₂ of the transitions between bands has local peaks of 35 at 0.8 eV and 35 at 1.5 eV. For light polarised across c, the ε₂ of the transitions between bands is already over 1 at 0.3 eV, the lowest energy that is looked at, so no onset is given.", "At 633 nm, depending on the polarisation, it reflects 62% across c and 67% along c, a contrast of 5 points.", "The absorption of a small sphere of it in water has no strong, clear peak between 0.5 and 5 eV, but rises to 86 μm² per μm³ by 5 eV. The sphere's plasmon needs ε₁ near −3.5 and a small ε₂.", "From 7.12 eV to 7.42 eV, ε₁ is negative for one polarisation and positive for another. But to count as hyperbolic it has to be larger in size than ε₂ in both, and no such range is 0.05 eV wide. Within that stretch it comes nearest at 7.28 eV, where ε is −0.24 + 3.7i across c and 0.24 + 3.5i along c.", "The remaining notes are on the crystal's structure and ground state.", "The crystal lies 39 meV per atom above another structure of this formula, one from OQMD in space group I4/mmm."]}, "run_times": {"this_property": ["r²SCAN single point with independent-particle optics (4 atoms, 4,608 k-points, 72 bands, k·p interpolation between the k-points, spin-polarised): 8.5 min on 4 vCPUs (Intel Xeon)."]}}